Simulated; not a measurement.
{"fragment": "CH3CHCH", "formula": "C3H5", "face": "RuAl(100)", "about": "Part of a network of reactions for the thermal atomic layer deposition of RuAl on itself. The slab was cut from the crystal at rev-vdW-DF2's lattice (a = 2.993 Å), and is 8.8 Å thick, with its lowest 57% of atoms held and Al outermost. In rev-vdW-DF2 it had the lowest surface energy of 8 endings of 5 low-index faces that aren't polar, each in its smallest cell, at chemical potentials midway between those of the film's equilibria with its two neighbouring solids. In rev-vdW-DF2's tests of this slab with Cl, CO and an adatom, a finer k-mesh than the energies' moved an energy of adsorption by up to 0.02 eV (0.9%), a wider cell (where the site was the same) by 0.02 eV (0.9%), and more held layers by 0.02 eV (1.2%), where the percentages are of those energies' mean size.", "method": "Plane-wave PAW DFT. rev-vdW-DF2 made the structures and vibrations, from starts that learned potentials proposed, and r²SCAN+rVV10, optB88-vdW and RPBE are single points on those structures. optB88-vdW is close kin to rev-vdW-DF2, so their agreement shows little, and RPBE has no dispersion, so it binds large fragments too weakly. A star marks what is adsorbed. Each fragment is alone in its cell on a clean face, where a film that grows is crowded and rough. Energies are electronic, with no zero-point energy unless they say so. The slab is Al48Ru36, with its lowest 48 atoms held, in a cell of 1.07 nm² by 27.5 Å, with a dipole correction. Its k-mesh is 2×2 shifted for structures and 3×3 for energies, which are extrapolated from a Gaussian smearing of 0.2 eV. Each energy had a search for lower electronic states. rev-vdW-DF2's also tested for a magnet, and the other methods have spin only where it found one. Free molecules and solids were relaxed in rev-vdW-DF2 too, in cells and meshes of their own, and each method has one cutoff for them and the slab. Atoms count as bonded within 1.22 times the sum of their covalent radii plus 0.1 Å, and hollows of different stacking aren't told apart. Wavenumbers are with the slab held still, so by the reduced mass the stretch of a bond to one of its atoms is too low, by up to about half where that atom is much the lighter.", "search": "The learned potential PET-MAD relaxed 112 starts, which were made by docking it at random sites. It then tried 64 changes to the lowest. Another learned potential relaxed 144 more starts. DFT relaxed 5 of the proposed structures.", "known_errors": ["Against 9 binding energies of H, O and small molecules on Ru, Rh and Ir, derived from measurements, the mean absolute error was 0.33 eV (29% of the mean size) in rev-vdW-DF2, 0.49 (43%) in r²SCAN+rVV10, 0.33 (29%) in optB88-vdW and 0.29 (25%) in RPBE. In rev-vdW-DF2, all of them were too strong. RPBE's error is mostly that of NH₃ and two alkanes, which it binds too weakly or not at all. In rev-vdW-DF2, 7 differences between them of over 0.2 eV (0.61 on average) were 25% off, and 100% had the right sign. So rev-vdW-DF2 missed our pass mark (0.2 eV and 25%, with differences under 50% off and 85% right in sign). Trends between faces are barely tested. No measured case had a halogen, a precursor or a large ligand, or was on Mo or a compound.", "A random 75 early fragments were searched again, about three times as hard and from another seed. In rev-vdW-DF2 that found a state over 0.1 eV lower (3% of a mean formation energy) in 6 of them, by at most 0.8 eV. The larger ones among them had had about 50 to 65 starts on PET-MAD, where later ones have 112."], "formation_energy_eV": {"reaction": "3 CH4(g) → CH3CHCH* + 3.5 H2(g)", "rev-vdW-DF2": 2.64, "r²SCAN+rVV10": 3.07, "optB88-vdW": 2.51, "RPBE": 3.2, "range": "0.69 eV, 24% of their mean size (0.56 eV without RPBE)", "signs": "agree"}, "in_rev-vdW-DF2": {"bonded": "C to 1 Al", "bonds_to_the_slab_Å": {"C1–Al(s)": [1.99]}, "own_bonds_Å": {"C1–H2": 1.11, "C1–C3": 1.35, "C3–H4": 1.1, "C3–C5": 1.5, "C5–H6": 1.1, "C5–H7": 1.1, "C5–H8": 1.1}, "bader_charge_e": -0.82, "bader_charges_e": {"C1": -0.69, "H2": -0.03, "C3": -0.08, "H4": -0.04, "C5": 0.03, "H6": -0.0, "H7": -0.0, "H8": -0.0}, "work_function_eV": {"clean": 3.36, "with_it": 3.6}, "largest_move_of_a_slab_atom_Å": 0.29, "structure_Å": "C1 0.00 0.00 2.28; H2 -0.88 -0.35 2.85; C3 1.05 0.38 3.04; H4 1.96 0.73 2.54; C5 1.12 0.37 4.54; H6 0.19 0.00 4.98; H7 1.31 1.39 4.93; H8 1.96 -0.26 4.89; Al(s) -0.09 0.01 0.29"}, "run_times": ["a search for a fragment's poses with the learned potential PET-MAD (92 atoms): 576 s on 16 vCPUs (AMD EPYC).", "relaxations with a learned potential, and not DFT (92 atoms): 9 s on one shared H100.", "rev-vdW-DF2 relaxation of a slab, 6 runs (84 to 92 atoms): 28 to 303 s each on 16 vCPUs (AMD EPYC).", "rev-vdW-DF2 single point on a slab, with a search for lower electronic states, 3 runs (84 to 92 atoms): 16 to 345 s each on 16 vCPUs (AMD EPYC).", "r²SCAN+rVV10 single point on a slab, with a search for lower electronic states, 2 runs (84 to 92 atoms): 105 to 164 s each on 16 vCPUs (AMD EPYC).", "optB88-vdW single point on a slab, with a search for lower electronic states, 2 runs (84 to 92 atoms): 30 to 68 s each on 16 vCPUs (AMD EPYC).", "RPBE single point on a slab, with a search for lower electronic states, 2 runs (84 to 92 atoms): 25 to 57 s each on 16 vCPUs (AMD EPYC).", "rev-vdW-DF2 force constants of an adsorbate by finite differences in the DFT code, 2 runs (92 atoms): 412 to 441 s each on 16 vCPUs (AMD EPYC)."]}